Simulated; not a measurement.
{"formula": "CoP4O12", "space_group": "P-1", "property": "band gap and magnetic moments under pressure", "method": {"name": "r²SCAN+U (U = 2.3 eV on Co), from cells of slightly less and more volume with the shape and atoms relaxed, at 0 K", "program": "dft", "known_error": "In our tests of r²SCAN on nine mostly stiff crystals without moments, the gap's dE/d ln V was on average 1.0 eV from the measured one and its dE/dP 7 meV per GPa, though a soft crystal's error per GPa can be many times that, and those tests say nothing of a magnet's slopes."}, "notes": ["The remaining notes are on the crystal's structure and ground state.", "In our tests on oxides, the gap in r²SCAN with a U missed measured ones by 0.5 eV on average, and was about as often too wide as too narrow.", "r²SCAN+U can choose the wrong magnetic order, or give one to a crystal that really has none.", "With a U, an order of the d orbitals can distort a crystal far more than it really does."], "caution": "The crystal's structure or ground state is in some doubt; see the notes after the results.", "values": {"gap_slope_with_pressure_meV_per_GPa": null, "gap_slope_with_log_volume_eV": null, "least_direct_gap_slope_with_log_volume_eV": null, "log_moment_slope_with_log_volume": null, "hydrostatic_bulk_modulus_GPa": null}, "structure": {"cell": {"a": 4.948, "b": 9.394, "c": 10.382, "alpha": 72.81, "beta": 86.44, "gamma": 83.53}, "sites": [["Co", "1a", 0, 0, 0], ["Co", "1g", 0, 0.5, 0.5], ["P", "2i", 0.1523, 0.262, 0.103], ["P", "2i", 0.2658, 0.6217, 0.7189], ["P", "2i", 0.4662, 0.7246, 0.4505], ["P", "2i", 0.4782, 0.9747, 0.1993], ["O", "2i", 0.0625, 0.2011, 0.9961], ["O", "2i", 0.0917, 0.5223, 0.6799], ["O", "2i", 0.1048, 0.7229, 0.8004], ["O", "2i", 0.2215, 0.024, 0.8258], ["O", "2i", 0.2316, 0.3149, 0.537], ["O", "2i", 0.288, 0.4031, 0.0503], ["O", "2i", 0.3098, 0.6186, 0.4107], ["O", "2i", 0.3257, 0.9166, 0.1094], ["O", "2i", 0.3407, 0.7545, 0.5863], ["O", "2i", 0.3474, 0.137, 0.2036], ["O", "2i", 0.4176, 0.8898, 0.354], ["O", "2i", 0.4772, 0.46, 0.213]], "relaxed_in": "r²SCAN+U (U = 2.3 eV on Co)", "starting_structure": "a calculated one from the Alexandria database"}, "ground_state": {"method": "r²SCAN+U", "program": "dft", "energy_above_hull_meV_per_atom": 84, "band_gap_eV": 1.25, "magnetic_order": "ferrimagnetic", "kind_of_order_is_decided_in_this_method": false}, "notes_on_the_results": {"notes": ["Under pressure the structure rearranges, with atoms moving by up to 0.13 Å, so the numbers that follow may be far off, and don't count as results. With 2% less and more volume (steps of 0.02 in ln V), and the shape and atoms relaxed, in the same magnetic order, the pressure changes by +0.33 and −0.18 GPa, which is a bulk modulus of 12.6 GPa. Each 1% of volume changes a by 0.20%, b by 0.42% and c by 0.35%, and the angles too. The r²SCAN+U gap changes by +29 meV when squeezed and by −31 meV when stretched, so dE/d ln V is −1.50 eV and dE/dP is 119.0 meV per GPa. The least direct gap changes by +36 meV when squeezed and by −43 meV when stretched, so its dE/d ln V is −1.98 eV and its dE/dP is 156.3 meV per GPa. The integral of the spin density's size, which is 0.29 μB per atom, changes by +0.01% when squeezed and by −0.01% when stretched, so d ln m/d ln V is −0.01. The net moment doesn't change.", "The remaining notes are on the crystal's structure and ground state.", "The crystal's relaxation moved far from the starting structure.", "The crystal's relaxation began in space group C2/m with 34 atoms in the primitive cell, and didn't keep that symmetry.", "The magnetic order is undecided, since the order that was lowest in rougher runs has no final run on this structure.", "The pattern of the opposed spins is in doubt, since the order that was lowest in rougher runs seems to lack a change of structure by which the ground state gained."]}, "run_times": {"this_property": ["r²SCAN+U relaxation in a fixed cell, 11 runs (34 atoms, 96 k-points, spin-polarised): from 3.1 min (6 steps) to 11 min (9 steps) on 16 vCPUs, summing to 52 min.", "r²SCAN+U single point with band energies, 3 runs (34 atoms, 96 k-points, spin-polarised): from 46 s (bands at 51 k-points) to 71 s (bands at 81 k-points) on 16 vCPUs (AMD EPYC), summing to 3.0 min.", "Together these used 15 vCPU-hours."]}}